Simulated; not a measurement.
{"series": "The ions of WOₙMe, in the gas", "what_changes": "the number of O ligands, n", "about": "These values are gathered from the members' own records, and the series may have further members that aren't given here. A pair of members is compared in the methods that have both. The methods disagree on it if two put it in opposite orders, each by more than any stated margin, and it's otherwise too close to tell if one is within that margin. Signs are counted likewise. A percentage is null where the mean size is within the margin. Agreement between methods doesn't show that they're right.", "quantities": [{"quantity": "the vertical ionisation energy, in eV", "methods_and_checks": ["Single points in PySCF, in a triple-zeta basis with diffuse functions (quadruple zeta for CCSD(T)), on ωB97X-D3(BJ) structures, with a shared spin–orbit shift and, unless the value is vertical, zero-point energy. A member may never have been made. The check that follows covers only the members that are marked as within it. On 24 measured vertical ionisation energies of transition metals' compounds (d⁰ and d¹⁰ halides and oxides, metallocenes and two carbonyls), ωB97M-V is off by a mean of 0.22 eV (2.3%), which passes the limit of 5% that was set beforehand, as do its trends."], "members": [{"member": "WMe", "ωB97M-V": 7.4, "PBE0-D3(BJ)": 7.53, "r²SCAN-D4": 7.56, "B2GP-PLYP-D3(BJ)": 7.36, "CCSD(T)": 7.45}, {"member": "W(O)Me", "ωB97M-V": 8.05, "PBE0-D3(BJ)": 8.04, "r²SCAN-D4": 7.98, "B2GP-PLYP-D3(BJ)": 7.86, "CCSD(T)": 7.93}, {"member": "WO2Me", "ωB97M-V": 9.21, "PBE0-D3(BJ)": 9.16, "r²SCAN-D4": 9.12, "B2GP-PLYP-D3(BJ)": 8.88, "CCSD(T)": 8.98}], "agreement": {"margin": 0.05, "all methods": {"on_each_member's_sign": {"agree": 3, "disagree": 0}, "on_each_pair's_order": {"agree": 3, "disagree": 0}}, "PBE0-D3(BJ) against ωB97M-V": {"on_each_member's_sign": {"agree": 3, "disagree": 0}, "on_each_pair's_order": {"agree": 3, "disagree": 0}, "mean_difference": 0.0233, "mean_absolute_difference_as_percent_of_the_mean_size": 0.8, "mean_absolute_difference_in_changes_between_members_as_percent_of_their_mean_size": 9.9}, "r²SCAN-D4 against ωB97M-V": {"on_each_member's_sign": {"agree": 3, "disagree": 0}, "on_each_pair's_order": {"agree": 3, "disagree": 0}, "mean_difference": 0.0, "mean_absolute_difference_as_percent_of_the_mean_size": 1.3, "mean_absolute_difference_in_changes_between_members_as_percent_of_their_mean_size": 13.8}, "B2GP-PLYP-D3(BJ) against ωB97M-V": {"on_each_member's_sign": {"agree": 3, "disagree": 0}, "on_each_pair's_order": {"agree": 3, "disagree": 0}, "mean_difference": -0.187, "mean_absolute_difference_as_percent_of_the_mean_size": 2.3, "mean_absolute_difference_in_changes_between_members_as_percent_of_their_mean_size": 16.0}, "CCSD(T) against ωB97M-V": {"on_each_member's_sign": {"agree": 3, "disagree": 0}, "on_each_pair's_order": {"agree": 3, "disagree": 0}, "mean_difference": -0.1, "mean_absolute_difference_as_percent_of_the_mean_size": 1.6, "mean_absolute_difference_in_changes_between_members_as_percent_of_their_mean_size": 15.5}}}, {"quantity": "the adiabatic ionisation energy, in eV", "methods_and_checks": ["Single points in PySCF, in a triple-zeta basis with diffuse functions (quadruple zeta for CCSD(T)), on ωB97X-D3(BJ) structures, with a shared spin–orbit shift and, unless the value is vertical, zero-point energy. A member may never have been made. Each ion has the lowest form that any start reached. Other isomers weren't searched for, and may lie lower. The check that follows covers only the members that are marked as within it. On 23 measured adiabatic ionisation energies of transition metals' compounds (small oxides, carbonyls, Cp compounds and three monofluorides), ωB97M-V is off by a mean of 0.22 eV (2.9%), which passes the limit of 5% that was set beforehand, as do its trends."], "members": [{"member": "WMe", "ωB97M-V": 7.29, "PBE0-D3(BJ)": 7.39, "r²SCAN-D4": 7.4, "B2GP-PLYP-D3(BJ)": 7.25, "CCSD(T)": 7.34}, {"member": "W(O)Me", "ωB97M-V": 7.57, "PBE0-D3(BJ)": 7.52, "r²SCAN-D4": 7.48, "B2GP-PLYP-D3(BJ)": 7.37, "CCSD(T)": 7.49}, {"member": "WO2Me", "ωB97M-V": 8.72, "PBE0-D3(BJ)": 8.61, "r²SCAN-D4": 8.58, "B2GP-PLYP-D3(BJ)": 8.39, "CCSD(T)": 8.51}], "agreement": {"margin": 0.05, "all methods": {"on_each_member's_sign": {"agree": 3, "disagree": 0}, "on_each_pair's_order": {"agree": 3, "disagree": 0}}, "PBE0-D3(BJ) against ωB97M-V": {"on_each_member's_sign": {"agree": 3, "disagree": 0}, "on_each_pair's_order": {"agree": 3, "disagree": 0}, "mean_difference": -0.02, "mean_absolute_difference_as_percent_of_the_mean_size": 1.1, "mean_absolute_difference_in_changes_between_members_as_percent_of_their_mean_size": 14.7}, "r²SCAN-D4 against ωB97M-V": {"on_each_member's_sign": {"agree": 3, "disagree": 0}, "on_each_pair's_order": {"agree": 3, "disagree": 0}, "mean_difference": -0.04, "mean_absolute_difference_as_percent_of_the_mean_size": 1.4, "mean_absolute_difference_in_changes_between_members_as_percent_of_their_mean_size": 17.5}, "B2GP-PLYP-D3(BJ) against ωB97M-V": {"on_each_member's_sign": {"agree": 3, "disagree": 0}, "on_each_pair's_order": {"agree": 3, "disagree": 0}, "mean_difference": -0.19, "mean_absolute_difference_as_percent_of_the_mean_size": 2.4, "mean_absolute_difference_in_changes_between_members_as_percent_of_their_mean_size": 20.3}, "CCSD(T) against ωB97M-V": {"on_each_member's_sign": {"agree": 3, "disagree": 0}, "on_each_pair's_order": {"agree": 3, "disagree": 0}, "mean_difference": -0.08, "mean_absolute_difference_as_percent_of_the_mean_size": 1.4, "mean_absolute_difference_in_changes_between_members_as_percent_of_their_mean_size": 18.2}}}, {"quantity": "the adiabatic electron affinity, in eV", "methods_and_checks": ["Single points in PySCF, in a triple-zeta basis with diffuse functions (quadruple zeta for CCSD(T)), on ωB97X-D3(BJ) structures, with a shared spin–orbit shift and, unless the value is vertical, zero-point energy. A member may never have been made. Each ion has the lowest form that any start reached. Other isomers weren't searched for, and may lie lower. The check that follows covers only the members that are marked as within it. On 36 measured adiabatic electron affinities of transition metals' compounds (mostly oxides and carbonyls, with only two halides), ωB97M-V is off by a mean of 0.20 eV (9.8%), which passes the limit of 12% that was set beforehand, as do its trends."], "members": [{"member": "WMe", "ωB97M-V": 0.91, "PBE0-D3(BJ)": 0.62, "r²SCAN-D4": 0.61, "B2GP-PLYP-D3(BJ)": 0.78, "CCSD(T)": 0.95}, {"member": "W(O)Me", "ωB97M-V": 1.4, "PBE0-D3(BJ)": 1.18, "r²SCAN-D4": 1.12, "B2GP-PLYP-D3(BJ)": 1.33, "CCSD(T)": 1.42}, {"member": "WO2Me", "ωB97M-V": 1.99, "PBE0-D3(BJ)": 1.79, "r²SCAN-D4": 1.7, "B2GP-PLYP-D3(BJ)": 1.86, "CCSD(T)": 2.0}], "agreement": {"margin": 0.05, "all methods": {"on_each_member's_sign": {"agree": 3, "disagree": 0}, "on_each_pair's_order": {"agree": 3, "disagree": 0}}, "PBE0-D3(BJ) against ωB97M-V": {"on_each_member's_sign": {"agree": 3, "disagree": 0}, "on_each_pair's_order": {"agree": 3, "disagree": 0}, "mean_difference": -0.237, "mean_absolute_difference_as_percent_of_the_mean_size": 16.5, "mean_absolute_difference_in_changes_between_members_as_percent_of_their_mean_size": 8.3}, "r²SCAN-D4 against ωB97M-V": {"on_each_member's_sign": {"agree": 3, "disagree": 0}, "on_each_pair's_order": {"agree": 3, "disagree": 0}, "mean_difference": -0.29, "mean_absolute_difference_as_percent_of_the_mean_size": 20.2, "mean_absolute_difference_in_changes_between_members_as_percent_of_their_mean_size": 1.9}, "B2GP-PLYP-D3(BJ) against ωB97M-V": {"on_each_member's_sign": {"agree": 3, "disagree": 0}, "on_each_pair's_order": {"agree": 3, "disagree": 0}, "mean_difference": -0.11, "mean_absolute_difference_as_percent_of_the_mean_size": 7.7, "mean_absolute_difference_in_changes_between_members_as_percent_of_their_mean_size": 5.6}, "CCSD(T) against ωB97M-V": {"on_each_member's_sign": {"agree": 3, "disagree": 0}, "on_each_pair's_order": {"agree": 3, "disagree": 0}, "mean_difference": 0.0233, "mean_absolute_difference_as_percent_of_the_mean_size": 1.6, "mean_absolute_difference_in_changes_between_members_as_percent_of_their_mean_size": 2.8}}}, {"quantity": "the peak of the total cross section for ionisation by electrons, in Å²", "methods_and_checks": ["The binary-encounter-Bethe (BEB) model, on PySCF's Hartree–Fock orbitals with its threshold moved to DFT's ionisation energy, or on G₀W₀'s levels from ωB97X-D3(BJ). Both have core potentials beyond Ne. On 1 measured peak cross section of a transition metal's compound, BEB on Hartree–Fock's levels is off by 0.30 Å² (2.0%), but that is too few to judge."], "members": [{"member": "WMe", "BEB on Hartree–Fock's levels": 10.3, "BEB on G₀W₀'s levels": 11.3}, {"member": "W(O)Me", "BEB on Hartree–Fock's levels": 9.18, "BEB on G₀W₀'s levels": 10.7}, {"member": "WO2Me", "BEB on Hartree–Fock's levels": 9.45, "BEB on G₀W₀'s levels": 11.1}], "agreement": {"BEB on G₀W₀'s levels against BEB on Hartree–Fock's levels": {"on_each_member's_sign": {"agree": 3, "disagree": 0}, "on_each_pair's_order": {"agree": 3, "disagree": 0}, "mean_difference": 1.39, "mean_absolute_difference_as_percent_of_the_mean_size": 14.4, "mean_absolute_difference_in_changes_between_members_as_percent_of_their_mean_size": 58.0}}}, {"quantity": "the mean static electronic polarisability, in Å³", "methods_and_checks": ["ωB97M-V without its VV10 term, in PySCF, with all electrons in x2c-TZVPPall and diffuse functions. The polarisability is the electronic part alone, from the dipole in small static fields. The check that follows covers only the members that are marked as within it. On 16 measured polarisabilities (of hydrides, halides, three metallocenes and OsO4), ωB97M-V is off by a mean of 0.31 Å³ (3.6%), which passes the limit of 6% that was set beforehand, as do its trends."], "members": [{"member": "WMe", "ωB97M-V": 11.3}, {"member": "W(O)Me", "ωB97M-V": 9.52}, {"member": "WO2Me", "ωB97M-V": 8.78}]}]}